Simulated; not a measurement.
{"formula": "SrCa7Mn6Fe2O24", "space_group": "Amm2", "property": "Bader charges", "method": {"name": "r²SCAN+U (U = 1.7 eV on Mn and 2.5 eV on Fe), with Bader's analysis of the density", "program": "our DFT code", "known_error": "In our tests on over 100 crystals, our DFT code's and VASP's mean charges of an element differed by 0.01 e in the median, and by about 0.3 e at most, in perchlorates, where our DFT code's match a calculation with all the electrons."}, "notes": ["Sites are numbered by element in the order of the structure's list, and are given only where an element's atoms differ by 0.05 e or more.", "A Bader charge is not an oxidation state: in a salt it's usually smaller, and in an alloy it also counts how the atoms share the space.", "Our own script averages the atoms' charges, and gives any maximum of the density on a bond between two like atoms of a non-metal or metalloid to those atoms.", "Electrons between the atoms, as in an electride, count as an atom's unless the density has a maximum there.", "The remaining notes are on the crystal's structure and ground state.", "r²SCAN+U can choose the wrong magnetic order, or give one to a crystal that really has none."], "caution": "The crystal's structure or ground state is in some doubt; see the notes after the results.", "structure": {"cell": {"a": 7.441, "b": 10.585, "c": 10.709}, "sites": [["Sr", "2a", 0, 0, -0.0008], ["Ca", "2a", 0, 0, 0.4951], ["Ca", "2b", 0.5, 0, 0.0045], ["Ca", "2b", 0.5, 0, 0.5028], ["Ca", "4d", 0, 0.2474, 0.2538], ["Ca", "4e", 0.5, 0.2509, 0.2469], ["Mn", "4c", 0.2514, 0, 0.2516], ["Mn", "8f", 0.2512, 0.2489, 0.4999], ["Fe", "4c", 0.2508, 0, 0.7489], ["O", "2a", 0, 0, 0.2221], ["O", "2a", 0, 0, 0.7142], ["O", "2b", 0.5, 0, 0.2878], ["O", "2b", 0.5, 0, 0.7862], ["O", "4d", 0, 0.2466, 0.5372], ["O", "4e", 0.5, 0.2511, 0.4625], ["O", "8f", 0.2116, 0.1243, 0.3756], ["O", "8f", 0.2924, 0.125, 0.6226], ["O", "8f", 0.216, 0.1294, 0.8714], ["O", "8f", 0.2887, 0.1248, 0.1253]], "relaxed_in": "r²SCAN+U (U = 1.7 eV on Mn and 2.5 eV on Fe)", "starting_structure": "a calculated one from the Materials Project"}, "values": {"mean_charges_e": {"Sr": 1.6, "Ca": 1.61, "Mn": 2.01, "Fe": 1.98, "O": -1.2}, "charges_of_unlike_sites_e": {"O1": -1.21, "O2": -1.17, "O3": -1.2, "O4": -1.16, "O5": -1.21, "O6": -1.19, "O7": -1.21, "O8": -1.2, "O9": -1.21, "O10": -1.23}, "mean_basin_volumes_Å3": {"Sr": 14.3, "Ca": 11.1, "Mn": 6.5, "Fe": 6.5, "O": 11.6}}, "ground_state": {"method": "r²SCAN+U", "program": "our DFT code", "energy_above_hull_meV_per_atom": 30, "magnetic_order": "ferrimagnetic"}, "notes_on_the_results": {"notes": ["The remaining notes are on the crystal's structure and ground state.", "The crystal's relaxation moved far from the starting structure.", "The crystal comes out as a metal with its U, which suits insulators: a U favours moments, and an order of charges or orbitals that would open a gap can be missed."]}, "run_times": {"this_property": ["Our DFT code, r²SCAN+U single point with Bader charges (40 atoms, 200 k-points, spin-polarised): 5.2 min on 16 vCPUs (Intel Xeon)."]}}